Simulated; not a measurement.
{"formula": "Sr3NiC4", "space_group": "C2/m", "property": "electric field gradients and quadrupole couplings", "method": {"name": "r²SCAN", "program": "our DFT code", "known_error": "In our tests on 74 crystals, 83 quadrupole couplings of various elements lay typically 10% from the measured ones, and within 25% four times in five, though small ones can be far off."}, "notes": ["The gradients are for atoms at rest. Vzz is the tensor's principal value of largest size. A coupling is the size of eQVzz/h, for the isotope's tabulated quadrupole moment Q (Stone, IAEA, INDC(NDS)-0833, 2021). A site's number counts its element's sites in the structure's order.", "The gradient at Ni is less sure than the known error says. In our repeats of gradients over 0.3 × 10²¹ V/m² that passed our other checks, our DFT code's and VASP's sizes differed by over a quarter at 17 of 48 sites of Ni and 12 of 44 of Ir, against 4% of all others."], "structure": {"cell": {"a": 16.243, "b": 3.852, "c": 4.704, "beta": 100.73}, "sites": [["Sr", "2a", 0, 0, 0], ["Sr", "4i", 0.1727, 0, 0.7099], ["Ni", "2d", 0, 0.5, 0.5], ["C", "4i", 0.3438, 0, 0.789], ["C", "4i", 0.4082, 0, 0.6598]], "relaxed_in": "r²SCAN", "starting_structure": "a calculated one from the Alexandria database"}, "values": {"sites": {"Sr1": {"Vzz_1e21_V_per_m2": 15.4, "asymmetry": 0.31, "isotope": "87Sr", "quadrupole_coupling_size_MHz": 113, "highest_NQR_line_MHz": 18.7}, "Sr2": {"Vzz_1e21_V_per_m2": -5.1, "asymmetry": 0.49, "isotope": "87Sr", "quadrupole_coupling_size_MHz": 37.6, "highest_NQR_line_MHz": 6.15}, "Ni": {"Vzz_1e21_V_per_m2": -4.9, "asymmetry": 0.13, "Vzz_axis": "towards a neighbouring C", "isotope": "61Ni", "quadrupole_coupling_size_MHz": 19.2, "highest_NQR_line_MHz": 9.62}, "C1": {"Vzz_1e21_V_per_m2": -4.62, "asymmetry": 0.01}, "C2": {"Vzz_1e21_V_per_m2": -4.85, "asymmetry": 0.02}}}, "ground_state": {"method": "r²SCAN", "program": "our DFT code", "energy_above_hull_meV_per_atom": 25, "magnetic_order": "none"}, "notes_on_the_results": {"notes": ["By Löwdin's projections, Ni's d orbitals hold 8.78 electrons, and dxy + dx²−y² − (dxz + dyz)/2 − dz² is +0.51, with z along the axis of Vzz. These counts move charge from anions to cations, so they compare only between sites with like neighbours, and to about 0.03 electron. A positive imbalance makes Vzz more positive, but uneven p orbitals, which aren't counted, often outweigh it.", "At Sr1, Sr2, C1 and C2, a coarser mesh of k-points may change the gradient by up to a quarter, or by 0.04 × 10²¹ V/m² where it is small."]}, "run_times": {"this_property": ["Our DFT code, r²SCAN single point with electric field gradients, 2 runs (8 atoms): 15 s (1,512 k-points) and 28 s (3,087 k-points) on 16 vCPUs (AMD EPYC).", "Our DFT code, r²SCAN single point (8 atoms, 675 k-points): 9 s on 16 vCPUs (AMD EPYC).", "Together these used 14 vCPU-minutes."]}}